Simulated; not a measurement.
{"property": "migration barrier of a dopant or an impurity", "host": "Sc2O3", "host_structure": "bixbyite", "guest": "F", "defect": "interstitial F", "charge": -1, "unpaired_electrons": 0, "choice_of_charge": "A rough first look in r²SCAN tried the charges +1 and −1. This one was taken as the lowest of those over part of the gap. It needn't be the stable one at a given Fermi level.", "definition": "The highest point of the lowest path that was found on which the guest can travel without end in at least one direction, counted from the defect's lowest form (a form is a relaxed local minimum), at a fixed charge and spin. As for diffusion in equilibrium, the path needn't pass through that form, though a guest that starts there has to get out of it first. The guest may take a host atom's site while that atom stays beside it (within 3.3 Å for the lowest form, unless the path has a lower one, and about 4.7 Å on the way, or 0.3 Å more in the larger cell). It leaves out the energy to form the defect, and any trapping at others.", "method": "Plane-wave PAW DFT in our DFT code, on the host's r²SCAN lattice, with the supercell fixed and all atoms free. Forms were relaxed from many starts and joined by climbing-image elastic bands, in r²SCAN at 420 eV, in 80 sites with one mean-value k-point. The search then went on from its low forms and hops in 320 sites with the Γ point. In all it took 71 relaxations and 39 bands in r²SCAN. r²SCAN's barrier is from single points on the deciding structures, at 520 eV with one mean-value k-point. HSE06's adds to each of those the change from r²SCAN to HSE06 in the 80-site cell, where both relaxed the forms and the bands. HSE06 had no search of its own. The barrier has no spin polarisation. Single points at 420 eV, with the searches' k-points, then tested the lowest form and the highest saddle against r²SCAN's triplet and, if that lay under 2.5 eV above, against a start with opposite spins. Warnings about magnetism can come from those. A charged cell has a uniform background, and no correction, which would nearly cancel in a barrier. There is no zero-point, thermal, spin–orbit or added dispersion term.", "known_errors": "Against measured barriers of interstitials, r²SCAN missed 13 in covalent semiconductors, mostly silicon, by 0.11 eV on average (at worst 0.75 too low); 5 of H, Li and He in TiO₂, SnO₂ and In₂O₃ by 0.42 eV on average (at worst 1.15 too low); and 10 loosely measured ones, most in nitrides, by 0.43 eV on average (at worst 1.15 too low). HSE06 did about as well. None was of a halogen or in HfO₂, ZrO₂ or Al₂O₃, and a measured barrier can include trapping or be along a harder direction. The search can miss a lower form or path. A second one, with other random starts and twice the effort, moved 3 of 97 barriers by over 0.1 eV. VASP, on the same structures, came within 0.02 eV of 18 r²SCAN barriers of closed-shell defects in hosts with a gap, on average, and 0.11 at worst.", "migration_barrier_eV": {"r2SCAN": 2.09, "HSE06": 2.12}, "r2SCAN_barrier_is_for_travel": "in all three dimensions", "directions": {"about": "These are r²SCAN's as relaxed, and those by extent count from form A. Directions and planes are in the conventional cell, and stand for their equivalents, which together may span more dimensions than one path does. All but the lowest had a lighter search, and so are upper bounds.", "r2SCAN_barriers_by_extent_of_travel_eV": {"in all three dimensions": 2.09}}, "path": {"about": "Structures and energies here are r²SCAN's as relaxed, before the final single points, and energies count from form A. A letter stands for all of a form's copies by symmetry, and a hop may be taken either way. Up to five of the lowest forms are listed, with those on the path. Other atoms than those named may lie well off their sites.", "forms": {"A": {"r2SCAN_energy_eV": 0.0, "is": "F between the sites. Nearest to the guest are 4 Sc at 2.17 to 2.24 Å and 6 O at 2.39 to 2.46 Å."}, "B": {"r2SCAN_energy_eV": 0.66, "is": "F 0.4 Å from a site of O, with a displaced O atom 2.4 Å from it. Nearest to the guest are 3 Sc at 2.06 to 2.18 Å, 2 O at 2.43 to 2.56 Å and 1 Sc at 2.53 Å."}, "C": {"r2SCAN_energy_eV": 0.83, "is": "F 0.3 Å from a site of O, with a displaced O atom 2.5 Å from it. Nearest to the guest are 4 Sc at 2.08 to 2.37 Å and 2 O at 2.46 to 2.54 Å."}}, "hops": [{"hop": 1, "between": ["B", "A"], "largest_moves": "F by 2.1 Å and O by 2.0 Å", "r2SCAN_energies_along_it_eV": [0.66, 0.93, 1.3, 1.56, 1.38, 0.94, 0.27, 0.0]}, {"hop": 2, "between": ["B", "B"], "largest_moves": "F by 3.0 Å, O by 2.0 Å and O by 2.0 Å", "r2SCAN_energies_along_it_eV": [0.66, 1.03, 1.42, 1.87, 2.06, 2.09, 2.05, 1.75, 1.42, 1.02, 0.66], "is_the_highest": true}], "a_sequence_of_hops_that_repeats": [1, 2, 1], "at_the_highest_saddle": "Nearest to the guest are 1 Sc at 2.03 Å, 6 O at 2.22 to 2.42 Å and 4 Sc at 2.35 to 2.42 Å."}, "r2SCAN_as_relaxed_by_sites_in_the_supercell_eV": {"80": 2.03, "320": 2.09, "80, for the larger cell's form and saddle": 2.03}, "structures": {"about": "The cells are the host's r²SCAN ones. The atoms are those within 4.5 Å of the guest, in Å from it, as r²SCAN relaxed them. The saddle needn't lie beside the lowest form.", "space_group": "Ia-3 (206)", "conventional_cell_ang": [[9.835, 0.0, 0.0], [0.0, 9.835, 0.0], [0.0, 0.0, 9.835]], "supercell_ang": [[-9.835, 9.835, 9.835], [9.835, -9.835, 9.835], [9.835, 9.835, -9.835]], "lowest_form": ["F 0.00 0.00 0.00", "Sc 1.39 1.01 1.32", "Sc -1.32 1.39 -1.01", "Sc 1.01 -1.32 -1.39", "Sc -1.29 -1.29 1.29", "O -0.54 -0.07 -2.32", "O 2.32 -0.54 0.07", "O -0.08 2.32 0.54", "O -0.08 0.04 2.46", "O 0.04 -2.46 0.08", "O -2.46 -0.08 -0.04", "O 2.58 2.21 -0.02", "O 0.01 2.58 -2.21", "O 2.21 0.02 -2.58", "Sc 3.56 0.70 -1.06", "Sc 1.06 3.56 -0.70", "Sc 0.70 1.06 -3.56", "O 2.59 -0.11 2.76", "O -2.76 2.59 0.11", "O -0.11 -2.76 -2.59", "O -2.75 -0.44 2.65", "O -0.44 -2.65 2.75", "O -2.65 -2.75 0.44", "Sc 1.07 -1.39 3.51", "Sc -1.39 -3.51 -1.08", "Sc -3.51 1.08 1.39", "Sc 3.57 -1.40 1.40", "Sc -1.40 3.57 1.40", "Sc -1.40 -1.40 -3.57", "Sc 0.73 -3.86 1.39", "Sc -1.39 0.73 3.86", "Sc -3.86 -1.39 -0.73", "O 2.13 2.58 2.67", "O 2.58 -2.67 -2.13", "O -2.67 2.13 -2.58", "O 2.26 -2.79 2.35", "O -2.35 2.26 2.79", "O -2.79 -2.35 -2.26"], "highest_saddle": ["F 0.00 0.00 0.00", "Sc 0.00 2.03 0.00", "O -1.02 -1.59 1.17", "O 1.02 -1.59 -1.17", "O -1.64 0.96 -1.27", "O 1.64 0.96 1.27", "Sc -0.06 -0.12 -2.35", "Sc 0.06 -0.12 2.35", "Sc -2.39 -0.12 0.34", "Sc 2.39 -0.12 -0.34", "O -1.29 1.31 1.58", "O 1.29 1.31 -1.58", "Sc 0.00 -2.99 0.00", "O -0.94 3.55 -1.07", "O 0.94 3.55 1.07", "O -3.51 -1.08 -1.15", "O 3.51 -1.08 1.15", "O -1.30 -1.50 -3.37", "O 1.30 -1.50 3.37", "Sc -2.16 2.40 -2.50", "Sc 2.16 2.40 2.50", "O 1.36 -1.04 -3.75", "O -1.36 -1.04 3.75", "O -0.94 1.18 -3.85", "O 0.94 1.18 3.85", "O -1.30 -3.67 -1.52", "O 1.30 -3.67 1.52", "Sc -2.12 -2.60 2.50", "Sc 2.12 -2.60 -2.50", "O -3.64 -1.51 1.54", "O 3.65 -1.51 -1.54", "O -3.96 1.17 1.06", "O 3.96 1.17 -1.06", "Sc -2.81 2.35 2.46", "Sc 2.81 2.35 -2.46"]}, "warnings_in_any_run_including_those_set_aside": {"cutoff_below_recommended": "The cutoff of 420 eV is below the recommended 500 eV.", "changed_orbitals": "An atom's p, d or f electrons moved to other orbitals or atoms between two SCF runs.", "neb_end_point": "The last end point is at least 0.693 eV higher than another geometry on the same side of the energy maximum, so the barrier from this end point is underestimated.", "lost_moment": "An atom or the cell lost its initial magnetic moment."}, "run_times": ["a first look at one charge, with several r²SCAN relaxations side by side, in our DFT code (81 atoms): 209 s on 16 vCPUs (AMD EPYC).", "a stretch of the search, which is many r²SCAN relaxations and elastic bands, in our DFT code, 2 runs (81 to 321 atoms): 2,855 to 4,027 s each on 16 vCPUs (AMD EPYC).", "r²SCAN single point, in our DFT code, 2 runs (81 atoms): 19 to 20 s each on 16 vCPUs (AMD EPYC).", "r²SCAN single point, at the higher cutoff and on the finer mesh, in our DFT code, 2 runs (321 atoms): 133 to 154 s each on 16 vCPUs (AMD EPYC).", "relaxations in r²SCAN and then in HSE06, in our DFT code (81 atoms): 65 s on 16 vCPUs (AMD EPYC).", "elastic bands in r²SCAN and then in HSE06, with their ends' relaxations, in our DFT code (81 atoms): 378 s on 16 vCPUs (AMD EPYC).", "HSE06 single point, in our DFT code (81 atoms): 45 s on 16 vCPUs (AMD EPYC).", "r²SCAN single points that test a closed shell against spin-polarised states, in our DFT code, 3 runs (81 to 321 atoms): 47 to 333 s each on 16 vCPUs (AMD EPYC)."]}